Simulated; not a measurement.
{"formula": "La2YAl2", "space_group": "Immm", "property": "Bader charges", "method": {"name": "r²SCAN, with Bader's analysis of the density", "program": "our DFT code", "known_error": "In our tests on over 100 crystals, our DFT code's and VASP's mean charges of an element differed by 0.01 e in the median, and by about 0.3 e at most, in perchlorates, where our DFT code's match a calculation with all the electrons."}, "notes": ["A Bader charge is not an oxidation state: in a salt it's usually smaller, and in an alloy it also counts how the atoms share the space.", "Our own script averages the atoms' charges, and gives any maximum of the density on a bond between two like atoms of a non-metal or metalloid to those atoms.", "Electrons between the atoms, as in an electride, count as an atom's unless the density has a maximum there."], "structure": {"cell": {"a": 5.085, "b": 6.973, "c": 8.03}, "sites": [["La", "4i", 0, 0, 0.3057], ["Y", "2b", 0, 0.5, 0.5], ["Al", "4g", 0, 0.3039, 0]], "relaxed_in": "r²SCAN", "starting_structure": "a calculated one from the Alexandria database"}, "values": {"mean_charges_e": {"La": 0.86, "Y": 1.21, "Al": -1.46}, "mean_basin_volumes_Å3": {"La": 26.9, "Y": 22.5, "Al": 33.0}}, "ground_state": {"method": "r²SCAN", "program": "our DFT code", "energy_above_hull_meV_per_atom": 42, "magnetic_order": "none"}, "run_times": {"this_property": ["Our DFT code, r²SCAN single point with Bader charges (5 atoms, 600 k-points): 15 s on 4 vCPUs (AMD EPYC)."]}}